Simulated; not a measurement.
{"formula": "SrNbV2O8", "space_group": "P-3m1", "property": "electric field gradients and quadrupole couplings", "method": {"name": "r²SCAN+U (U = 1 eV on V)", "program": "dft", "known_error": "In our tests on 74 crystals, none a known magnet or with a U, 83 quadrupole couplings lay typically 10% from the measured ones, but small ones can be far off, and in four salts with nearly degenerate d orbitals Fe's Mössbauer splittings were mostly 1.6 to 3 times too large."}, "notes": ["The gradients are for atoms at rest. Vzz is the tensor's principal value of largest size. A coupling is the size of eQVzz/h, for the isotope's tabulated quadrupole moment Q (Stone, IAEA, INDC(NDS)-0833, 2021). A site's number counts its element's sites in the structure's order.", "The gradients are those of the magnetic state, whose order, uneven filling of the orbitals or slight distortion can give a site a gradient or an asymmetry that the structure's symmetry forbids. Where it makes a site's atoms differ, the largest is given. An NQR line leaves out the hyperfine field of that order, which would split it.", "The remaining notes are on the crystal's structure and ground state.", "r²SCAN+U can choose the wrong magnetic order, or give one to a crystal that really has none."], "caution": "Some of these results are doubtful; see the notes after them.", "values": {"sites": {"Sr": {"Vzz_1e21_V_per_m2": -9.59, "asymmetry": 0.0, "isotope": "87Sr", "quadrupole_coupling_size_MHz": 70.8, "highest_NQR_line_MHz": 11.8}, "Nb": {"Vzz_1e21_V_per_m2": -2.09, "asymmetry": 0.0, "Vzz_axis": "along c", "isotope": "93Nb", "quadrupole_coupling_size_MHz": 16.2, "highest_NQR_line_MHz": 2.69}, "V": {"Vzz_1e21_V_per_m2": -0.29, "asymmetry": 0.0, "isotope": "51V", "quadrupole_coupling_size_MHz": 0.371, "highest_NQR_line_MHz": 0.079}, "O1": {"Vzz_1e21_V_per_m2": -0.45, "asymmetry": 0.0, "isotope": "17O", "quadrupole_coupling_size_MHz": 0.279, "highest_NQR_line_MHz": 0.084}, "O2": {"Vzz_1e21_V_per_m2": 2.67, "asymmetry": 0.32, "isotope": "17O", "quadrupole_coupling_size_MHz": 1.65, "highest_NQR_line_MHz": 0.487}}}, "structure": {"cell": {"a": 5.565, "c": 6.794}, "sites": [["Sr", "1a", 0, 0, 0], ["Nb", "1b", 0, 0, 0.5], ["V", "2d", "1/3", "2/3", 0.2338], ["O", "2d", "1/3", "2/3", 0.9923], ["O", "6i", 0.1612, 0.8388, 0.318]], "relaxed_in": "r²SCAN+U (U = 1 eV on V)", "starting_structure": "a calculated one from the Alexandria database"}, "ground_state": {"method": "r²SCAN+U", "program": "dft", "energy_above_hull_meV_per_atom": 91, "magnetic_order": "ferromagnetic", "kind_of_order_is_decided_in_this_method": false}, "notes_on_the_results": {"notes": ["By Löwdin's projections, Nb's d orbitals hold 3.07 electrons, and dxy + dx²−y² − (dxz + dyz)/2 − dz² is +0.11, with z along the axis of Vzz. These counts move charge from anions to cations, so they compare only between sites with like neighbours, and to about 0.03 electron. A positive imbalance makes Vzz more positive, but uneven p orbitals, which aren't counted, often outweigh it.", "At Sr, V, O1 and O2, a coarser mesh of k-points may change the gradient by up to a quarter, or by 0.04 × 10²¹ V/m² where it is small.", "The remaining notes are on the crystal's structure and ground state.", "The magnetic order is undecided, since the lowest states are too close to rank with confidence.", "The Nb and V ions lie on a symmetry axis and, by a rough count from the net moment, may have their d level partly filled, and no run started from a Jahn–Teller distortion that alternates from ion to ion. So r²SCAN+U could have missed a gap that needs such a distortion, or an order of the orbitals or charges.", "The electrons with a U may settle in several states, and this is the lowest that a search found in this cell.", "The ground state's Fermi level lies about 0.6 eV above a gap of about 2.5 eV, with 1 electron between them for every 12 atoms.", "The crystal comes out as a metal with its U, which suits insulators: a U favours moments, and an order of charges or orbitals that would open a gap can be missed."]}, "run_times": {"this_property": ["r²SCAN+U single point with electric field gradients, 2 runs (12 atoms, spin-polarised): 20 s (486 k-points) and 30 s (1,152 k-points) on 16 vCPUs (AMD EPYC).", "r²SCAN+U single point (12 atoms, 486 k-points, spin-polarised): 19 s on 16 vCPUs (AMD EPYC).", "Together these used 18 vCPU-minutes."]}}